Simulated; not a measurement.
{"formula": "Y2Ni2Si2C", "space_group": "C2/m", "property": "Bader charges", "method": {"name": "r²SCAN, with Bader's analysis of the density", "program": "our DFT code", "known_error": "In our tests on over 100 crystals, our DFT code's and VASP's mean charges of an element differed by 0.01 e in the median, and by about 0.3 e at most, in perchlorates, where our DFT code's match a calculation with all the electrons."}, "notes": ["A Bader charge is not an oxidation state: in a salt it's usually smaller, and in an alloy it also counts how the atoms share the space.", "Our own script averages the atoms' charges, and gives any maximum of the density on a bond between two like atoms of a non-metal or metalloid to those atoms.", "Electrons between the atoms, as in an electride, count as an atom's unless the density has a maximum there."], "values": {"mean_charges_e": {"Y": 1.71, "Ni": -0.4, "Si": -0.59, "C": -1.44}, "mean_basin_volumes_Å3": {"Y": 14.6, "Ni": 13.9, "Si": 19.0, "C": 13.2}}, "structure": {"cell": {"a": 10.451, "b": 3.898, "c": 6.781, "beta": 128.44}, "sites": [["Y", "4i", 0.4369, 0, 0.1693], ["Ni", "4i", 0.2026, 0, 0.3018], ["Si", "4i", 0.1534, 0, 0.6004], ["C", "2a", 0, 0, 0]], "relaxed_in": "r²SCAN", "starting_structure": "a calculated one from the Alexandria database"}, "ground_state": {"method": "r²SCAN", "program": "our DFT code", "energy_above_hull_meV_per_atom": 92, "magnetic_order": "none"}, "run_times": {"this_property": ["Our DFT code, r²SCAN single point with Bader charges (7 atoms, 882 k-points): 5 s on 16 vCPUs (AMD EPYC)."]}}